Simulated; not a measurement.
{"series": "Knocking atoms off bare monoclinic HfO₂(-111), then modified (O replaced by S: 9 in the cell, or 6.9 per nm²), along the normal", "what_changes": "the kicked atoms", "about": "These values are gathered from the members' own records, and the series may have further members that aren't given here. A pair of members is compared in the methods that have both. The methods disagree on it if two put it in opposite orders, each by more than any stated margin, and it's otherwise too close to tell if one is within that margin. Signs are counted likewise. A percentage is null where the mean size is within the margin. Agreement between methods doesn't show that they're right.", "quantities": [{"quantity": "the least kick that takes it off, in eV", "methods_and_checks": ["Molecular dynamics in r²SCAN in VASP, on few k-points, with each threshold found to within 3%. Where surfaces are compared, each has one site, chosen for its few bonds to the host, and beside a foreign atom if any is. It needn't be the easiest site. A group's atoms all get the same velocity, and the threshold for a recoil of just one of them could be quite different. A sample was searched again in other functionals. Three thresholds in r²SCAN were checked against electron-beam damage. A threshold's largest part is the energy to free an atom, which was checked by 24 elements' cohesive energies, without zero-point or spin–orbit terms. In r²SCAN those are a mean of 0.36 eV (6%) off, and the differences between elements 0.51 eV (25%), of which 94% have the right sign. The three thresholds meet the marks that were set beforehand, and those differences miss theirs, of 20%. Neither check has a surface of this sort, so it's unchecked."], "members": [{"member": "Hf from atom 80, with 5 bonds to S", "note": "HfS₃ leaves.", "r²SCAN": 15.7}, {"member": "HfS from atom 80, with 5 bonds to Hf and S", "note": "HfS₃ leaves.", "r²SCAN": 16.2}]}, {"quantity": "the frozen removal energy, in eV", "methods_and_checks": ["In VASP, on few k-points. The energy to take the kicked atoms far away with every atom frozen, theirs and the slab's, as single points on the r²SCAN structure. The slab and the free atoms are each neutral, and each the lowest that a few starting spins led to. The other methods start from r²SCAN's electronic states, and only rVV10 has long-range dispersion. Nothing relaxes, so it's more than a desorption energy. It can't be measured."], "members": [{"member": "Hf from atom 80, with 5 bonds to S", "r²SCAN": 16.43, "r²SCAN+rVV10": 16.71, "PBEsol": 16.93, "RPBE": 15.11, "HSE06": 16.41}, {"member": "HfS from atom 80, with 5 bonds to Hf and S", "r²SCAN": 12.96, "r²SCAN+rVV10": 13.38, "PBEsol": 12.97, "RPBE": 11.13, "HSE06": 12.83}], "agreement": {"margin": 0.1, "all methods": {"on_each_member's_sign": {"agree": 2, "disagree": 0}, "on_each_pair's_order": {"agree": 1, "disagree": 0}}, "r²SCAN+rVV10 against r²SCAN": {"on_each_member's_sign": {"agree": 2, "disagree": 0}, "on_each_pair's_order": {"agree": 1, "disagree": 0}, "mean_difference": 0.35, "mean_absolute_difference_as_percent_of_the_mean_size": 2.4, "mean_absolute_difference_in_changes_between_members_as_percent_of_their_mean_size": 4.0}, "PBEsol against r²SCAN": {"on_each_member's_sign": {"agree": 2, "disagree": 0}, "on_each_pair's_order": {"agree": 1, "disagree": 0}, "mean_difference": 0.255, "mean_absolute_difference_as_percent_of_the_mean_size": 1.7, "mean_absolute_difference_in_changes_between_members_as_percent_of_their_mean_size": 14.1}, "RPBE against r²SCAN": {"on_each_member's_sign": {"agree": 2, "disagree": 0}, "on_each_pair's_order": {"agree": 1, "disagree": 0}, "mean_difference": -1.58, "mean_absolute_difference_as_percent_of_the_mean_size": 10.7, "mean_absolute_difference_in_changes_between_members_as_percent_of_their_mean_size": 14.7}, "HSE06 against r²SCAN": {"on_each_member's_sign": {"agree": 2, "disagree": 0}, "on_each_pair's_order": {"agree": 1, "disagree": 0}, "mean_difference": -0.075, "mean_absolute_difference_as_percent_of_the_mean_size": 0.5, "mean_absolute_difference_in_changes_between_members_as_percent_of_their_mean_size": 3.2}}}]}